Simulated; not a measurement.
{"formula": "SrYCuS3", "space_group": "Cmcm", "property": "phonon spectrum", "method": {"name": "harmonic phonons by finite displacements in r²SCAN", "program": "Our DFT code for the forces and phonopy 4.13 for the interpolation, with our own scripts for the force constants and sums", "known_error": "In our tests of r²SCAN, 11 of 136 crystals with a measured structure had an imaginary mode, and in 7 crystals whose lowest mode was at 20i to 73i cm⁻¹, VASP's lay within 9 cm⁻¹ of it."}, "notes": ["The force constants are from frozen waves at 6 distinct wavevectors, on a superlattice that is at least 7 Å across.", "The LO–TO splitting is from Born charges and ε∞ found by perturbation theory in our DFT code with r²SCAN.", "The optical frequencies at Γ are without the shift of the longitudinal modes.", "The zone's boundary is listed only where a wave doubles the cell.", "The dispersion's lines are in the reciprocal axes of the conventional cell, and run from Γ up to the wave that doubles the primitive cell. A point with * is interpolated, which is least sure for the lowest branches, and can make a real mode imaginary. At ζ = 0 the longitudinal modes have their shift for that direction. On a superlattice under 10 Å across, a low mode with * can be off by half or more, as one was in our test of HfVGe.", "A negative frequency is an imaginary one.", "Wavevectors q are in the reciprocal axes of the conventional cell. After ≡ comes the shortest equivalent one.", "The remaining notes are on the crystal's structure and ground state.", "r²SCAN puts Cu's and Ag's filled d levels too high, so such a compound's gap is typically 0.6 to 1.1 eV too narrow, and can close."], "caution": "Some of these results are doubtful; see the notes after them.", "values": {"has_imaginary_modes": true, "most_imaginary_frequency_cm-1": -26, "most_imaginary_at": "q = (1, 0, 0) ≡ (0, 1, 0)", "highest_frequency_cm-1": 321, "optical_frequencies_at_gamma_cm-1": [61, 74, 77, 79, 86, 93, 101, 110, 113, 115, 116, 126, 133, 144, 171, 204, 206, 213, 216, 216, 231, 234, 236, 238, 250, 250, 267, 272, 274, 276, 286, 297, 303], "highest_longitudinal_frequency_at_gamma_cm-1": 321, "frequencies_at_zone_boundary_cm-1": {"q = (1, 0, 0) ≡ (0, 1, 0)": [-26, 58, 63, 69, 82, 82, 88, 88, 89, 92, 94, 104, 106, 122, 125, 135, 142, 189, 206, 207, 210, 212, 215, 227, 232, 239, 240, 246, 251, 257, 281, 283, 292, 299, 303, 307], "q = (0, 0, 1/2)": [26, 26, 46, 46, 71, 71, 92, 92, 101, 101, 106, 106, 117, 117, 138, 138, 147, 147, 205, 205, 216, 216, 235, 235, 237, 237, 246, 246, 260, 260, 276, 276, 291, 291, 315, 315], "q = (1, 0, 1/2) ≡ (0, 1, 1/2)": [47, 47, 73, 73, 83, 83, 84, 84, 94, 94, 101, 101, 108, 108, 124, 124, 163, 163, 206, 206, 212, 212, 232, 232, 236, 236, 240, 240, 252, 252, 284, 284, 296, 296, 308, 308], "q = (1/2, 1/2, 0)": [60, 61, 90, 93, 97, 100, 102, 103, 103, 106, 111, 113, 117, 132, 149, 166, 167, 186, 212, 216, 229, 233, 237, 243, 243, 247, 256, 257, 258, 259, 269, 271, 281, 285, 292, 299], "q = (1/2, 1/2, 1/2)": [62, 62, 91, 91, 101, 101, 102, 102, 107, 107, 111, 111, 130, 130, 151, 151, 176, 176, 214, 214, 229, 229, 242, 242, 248, 248, 253, 253, 261, 261, 268, 268, 287, 287, 294, 294]}, "dispersion_cm-1": {"(ζ, 0, 0)": {"ζ = 0": [0, 0, 0, 61, 74, 77, 79, 86, 93, 101, 110, 113, 115, 116, 126, 133, 144, 171, 204, 213, 216, 216, 231, 234, 236, 238, 250, 250, 267, 272, 274, 275, 286, 297, 303, 306], "ζ = 1/2*": [60, 61, 92, 94, 95, 97, 101, 103, 106, 106, 112, 112, 117, 137, 139, 166, 178, 179, 212, 216, 229, 237, 237, 239, 244, 246, 255, 256, 262, 263, 266, 266, 283, 286, 291, 299], "ζ = 1": [-26, 58, 63, 69, 82, 82, 88, 88, 89, 92, 94, 104, 106, 122, 125, 135, 142, 189, 206, 207, 210, 212, 215, 227, 232, 239, 240, 246, 251, 257, 281, 283, 292, 299, 303, 307]}, "(0, ζ, 0)": {"ζ = 0": [0, 0, 0, 61, 74, 77, 79, 86, 93, 101, 110, 115, 116, 117, 126, 133, 166, 171, 204, 206, 213, 216, 216, 231, 234, 236, 238, 250, 267, 272, 272, 275, 280, 297, 303, 315], "ζ = 1/2*": [-9, 40, 57, 58, 70, 77, 79, 87, 90, 98, 107, 109, 111, 119, 123, 137, 155, 181, 205, 206, 213, 214, 214, 229, 233, 237, 239, 250, 254, 262, 278, 283, 286, 298, 303, 311], "ζ = 1": [-26, 58, 63, 69, 82, 82, 88, 88, 89, 92, 94, 104, 106, 122, 125, 135, 142, 189, 206, 207, 210, 212, 215, 227, 232, 239, 240, 246, 251, 257, 281, 283, 292, 299, 303, 307]}, "(0, 0, ζ)": {"ζ = 0": [0, 0, 0, 68, 74, 77, 79, 86, 93, 101, 110, 113, 115, 124, 126, 134, 144, 171, 204, 206, 216, 216, 231, 234, 236, 238, 247, 250, 260, 267, 272, 274, 286, 297, 303, 321], "ζ = 1/12*": [-1, 8, 14, 66, 73, 77, 81, 86, 93, 101, 110, 113, 115, 123, 128, 134, 144, 170, 204, 206, 216, 216, 231, 235, 236, 238, 247, 250, 259, 268, 271, 276, 286, 297, 304, 321], "ζ = 1/4*": [7, 24, 36, 58, 64, 77, 88, 90, 93, 103, 109, 112, 114, 121, 132, 137, 143, 163, 204, 206, 216, 216, 233, 235, 236, 238, 247, 248, 258, 266, 271, 279, 286, 296, 308, 319], "ζ = 1/2": [26, 26, 46, 46, 71, 71, 92, 92, 101, 101, 106, 106, 117, 117, 138, 138, 147, 147, 205, 205, 216, 216, 235, 235, 237, 237, 246, 246, 260, 260, 276, 276, 291, 291, 315, 315]}}, "density_of_states": {"bin_width_cm-1": 20, "percent_of_modes": [0, 1, 2, 6, 11, 15, 7, 4, 4, 0, 7, 11, 12, 8, 9, 2], "percent_imaginary": 0.1}, "mean_frequency_cm-1": null, "zero_point_energy_meV_per_atom": null, "vibrational_entropy_J_per_K_mol_atoms": null, "isochoric_heat_capacity_J_per_K_mol_atoms": null}, "structure": {"cell": {"a": 3.935, "b": 13.002, "c": 10.223}, "sites": [["Sr", "4c", 0, 0.2515, 0.25], ["Y", "4a", 0, 0, 0], ["Cu", "4c", 0, 0.5276, 0.25], ["S", "4c", 0, 0.9245, 0.25], ["S", "8f", 0, 0.3638, 0.5701]], "relaxed_in": "r²SCAN", "starting_structure": "a calculated one from the Alexandria database"}, "ground_state": {"method": "r²SCAN", "program": "our DFT code", "energy_above_hull_meV_per_atom": 0, "magnetic_order": "none"}, "notes_on_the_results": {"notes": ["There are imaginary modes at 1 of the 6 wavevectors that were calculated. The lowest calculated mode is 26i cm⁻¹ at the zone-boundary point q = (1, 0, 0) ≡ (0, 1, 0). It has 42% of its kinetic energy on Sr, 24% on S, 23% on Y and 10% on Cu, and moves the atoms mostly along c. Sr moves furthest. So the crystal would distort at 0 K, unless zero-point motion prevents it. Heat can make such a structure stable, which harmonic phonons can't show.", "The sums over the modes don't count as values, since they need every mode to be real. With every imaginary mode taken as a real one of the same size, the sums over the zone give a mean frequency of 180 cm⁻¹, a zero-point energy of 33.5 meV per atom, and at 298 K an entropy of 32.5 and a heat capacity of 23.2 J/(K·mol of atoms). The lowest gap in the spectrum runs from 189 to 204 cm⁻¹."]}, "run_times": {"this_property": ["Our DFT code, r²SCAN single point, 15 runs (12 atoms, 96 k-points): 16 to 32 s each on 4 vCPUs (AMD EPYC), summing to 7.4 min.", "Our DFT code, r²SCAN single point, 41 runs (24 atoms, 48 k-points): 14 to 49 s each on 16 vCPUs, summing to 14 min.", "Our DFT code, r²SCAN DFPT permittivity and Born charges with their ground state (12 atoms, 81 k-points, further k-points of its own for the field's response): 30 s on 16 vCPUs (AMD EPYC).", "phonopy, phonon spectrum and thermal properties from given force constants (12 atoms): 6 s on 4 vCPUs (Intel Xeon).", "phonopy, phonon density of states from given force constants (12 atoms): 3 s on 4 vCPUs (Intel Xeon).", "phonopy, phonon dispersion from given force constants (12 atoms): 1 s on 4 vCPUs (Intel Xeon).", "Together these used 4.4 vCPU-hours."]}}